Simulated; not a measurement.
{"formula": "TmOs2", "space_group": "P6_3/mmc", "property": "electric field gradients and quadrupole couplings", "method": {"name": "r²SCAN", "program": "our DFT code", "known_error": "These runs use's own PAW data, which differ from the ground state's."}, "notes": ["The gradients are for atoms at rest. Vzz is the tensor's principal value of largest size. A coupling is the size of eQVzz/h, for the isotope's tabulated quadrupole moment Q (Stone, IAEA, INDC(NDS)-0833, 2021). A site's number counts its element's sites in the structure's order.", "Spin–orbit coupling is left out, which can move the gradients at and beside Os. In our tests it moved some heavy elements' by next to nothing, and Bi's in Bi₂Se₃ by over half.", "In our tests on five metals of lanthanides with 4f in the core, each relaxed in both codes, our DFT code's and VASP's gradients at atoms other than the lanthanide and Pt differed by up to a quarter, and small ones and their asymmetries by more.", "Any hyperfine field from the 4f moments of Tm is left out.", "The remaining notes are on the crystal's structure and ground state.", "Tm is calculated as trivalent, with its 4f electrons held in the core, so their moment and levels are left out. Its PAW file is pslibrary's, regenerated with an added f projector that was set by agreement with VASP.", "The ground state's values with spin–orbit coupling are our DFT code's without it, plus the changes that VASP finds in r²SCAN, since our DFT code can't add it with our PAW files that hold 4f electrons in the core."], "values": {"sites": {"Tm": {"Vzz_1e21_V_per_m2": null}, "Os1": {"Vzz_1e21_V_per_m2": -21.0, "asymmetry": 0.0, "Vzz_axis": "along c", "isotope": "189Os", "quadrupole_coupling_size_MHz": 437, "highest_NQR_line_MHz": 218}, "Os2": {"Vzz_1e21_V_per_m2": -14.1, "asymmetry": 0.31, "Vzz_axis": "at right angles to c", "isotope": "189Os", "quadrupole_coupling_size_MHz": 293, "highest_NQR_line_MHz": 149}}}, "structure": {"cell": {"a": 5.255, "c": 8.746}, "sites": [["Tm", "4f", "1/3", "2/3", 0.0659], ["Os", "2a", 0, 0, 0], ["Os", "6h", 0.8276, 0.6552, 0.25]], "relaxed_in": "r²SCAN", "starting_structure": "a calculated one from the Materials Project"}, "ground_state": {"method": "r²SCAN", "program": "our DFT code", "energy_above_hull_meV_per_atom": 0, "magnetic_order_without_4f_moments": "none"}, "notes_on_the_results": {"notes": ["In 10²¹ V/m², Vzz comes out as −1.16 (asymmetry 0.00) at Tm. That isn't given as a value, since the 4f electrons are frozen as a round shell, which leaves out their own gradient.", "At Os2, a coarser mesh of k-points changes the gradient by 6%.", "By Löwdin's projections in our DFT code, Os1's d orbitals hold 6.97 electrons, and dxy + dx²−y² − (dxz + dyz)/2 − dz² is +0.19, with z along the axis of Vzz; Os2's d orbitals hold 6.93 electrons, and dxy + dx²−y² − (dxz + dyz)/2 − dz² is +0.22, with z along the axis of Vzz. These counts move charge from anions to cations, so they compare only between sites with like neighbours, and to about 0.03 electron. A positive imbalance makes Vzz more positive, but uneven p orbitals, which aren't counted, often outweigh it.", "We haven't compared a gradient at Os1 and Os2 with measurement, so the known error doesn't cover it."]}, "run_times": {"this_property": ["Our DFT code, r²SCAN single point with electric field gradients (12 atoms, 1,152 k-points): 1.9 min on 4 vCPUs (Intel Xeon).", "Our DFT code, r²SCAN single point with electric field gradients on a coarser k-mesh as a check (12 atoms, 600 k-points): 36 s on 4 vCPUs (Intel Xeon).", "Our DFT code, r²SCAN single point (12 atoms, 600 k-points): 30 s on 4 vCPUs (AMD EPYC).", "Together these used 12 vCPU-minutes."]}}